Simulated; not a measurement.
{"formula": "Cu2HgSiTeS3", "space_group": "Cm", "property": "point defect", "of": {"defect": "S vacancy", "site": ["S", "2a", 0.8876, 0, 0.7272]}, "method": {"name": "DD-RSH-CAM supercell at one k-point, with the atoms held where r²SCAN left them after a search in PBEsol, and corrected for its size", "program": "VASP 6.6.1, with our DFT code for the band gap and the permittivities, and pydefect 0.10.1 for the correction", "known_error": "Seven anion vacancies' levels were 0.2 eV from measured ones on average."}, "notes": ["Only the nearest neighbours are listed, so longer bonds may be left out.", "The remaining notes are on the crystal's structure and ground state.", "r²SCAN puts Cu's and Ag's filled d levels too high, so such a compound's gap is typically 0.6 to 1.1 eV too narrow, and can close."], "values": {"host_band_gap_eV": 1.46, "stable_charges": [0], "transition_levels": []}, "structure": {"cell": {"a": 8.026, "b": 7.975, "c": 6.559, "beta": 125.86}, "sites": [["Cu", "4b", 0, 0.2242, 0], ["Hg", "2a", 0.4974, 0, 0.4831], ["Si", "2a", 0.9566, 0, 0.454], ["Te", "2a", 0.341, 0, 0.7563], ["S", "2a", 0.8876, 0, 0.7272], ["S", "4b", 0.348, 0.2834, 0.2122]], "relaxed_in": "r²SCAN", "starting_structure": "a calculated one from the Open Quantum Materials Database"}, "ground_state": {"method": "r²SCAN", "program": "our DFT code", "energy_above_hull_meV_per_atom": 91, "magnetic_order": "none"}, "notes_on_the_results": {"notes": ["Charges from +2 to −2 were calculated, in a supercell of 48 atoms whose images lie 10.3 Å apart. There, at one mean-value k-point, away from Γ, VASP relaxed 15 defect structures with PBEsol, and then, with r²SCAN, the best at each charge that the defect held. A relaxation stops, often at its first step in the second functional, once it is predicted to gain under 4 meV more in the first or 8 meV in the second, and that gain is counted. One that runs out of steps may have up to 50 meV left. The size correction (after Kumagai and Oba) uses a static permittivity of 12 to 21 by axis. Of two sites it is on the one that is lowest at a charge of +2, by 0.36 eV in PBEsol. Its other charges were started only there, and on another site its levels may differ.", "VASP then ran DD-RSH-CAM on three of the defect's structures and on the perfect cell, with the atoms held. Those are the states that were stable in r²SCAN or might become so, and the hybrid hasn't tested any other charge. The valence-band top is the perfect cell's highest level, moved by r²SCAN's step from its k-point to the true top, and the gap of 1.5 eV is DD-RSH-CAM's by our DFT code. These values leave out spin–orbit coupling, which hardly changes the ground state's gap. DD-RSH-CAM's share of exact exchange falls from 100% at short range to 10% at long range, which is the inverse of the crystal's electronic permittivity, and is half way between at 0.4 Å. In our tests DD-RSH-CAM gives Cu₂O its measured gap, but makes those of CuCl, CuBr and CuI 0.5 to 0.8 eV too wide.", "The defect is neutral at every Fermi level, with no level found in the gap. No positive state was found to be stable in the gap. No negative state was found to be stable in the gap (though the crossing (0/−1) lies only 0.16 eV inside the conduction band).", "Counting from the valence-band top, the study from r²SCAN's energies, in HSE06's gap of 1.2 eV, has no level in the gap.", "At a charge of 0, one Hg atom nearby moves 1.0 Å towards the site, and then has 1 Si at 2.59 Å, 1 Te at 3.05 Å and 2 S at 3.06 to 3.13 Å."]}, "run_times": {"this_property": ["Our DFT code, r²SCAN DFPT permittivity and Born charges with their ground state (8 atoms, 245 k-points, further k-points of its own for the field's response): 1.7 min on 16 vCPUs (AMD EPYC).", "Our DFT code, RPA@r²SCAN dielectric matrix at one q-point with its ground state (8 atoms, 4 k-points, 710 empty bands, 150 eV screening cutoff): 16 s on 16 vCPUs (Intel Xeon).", "Our DFT code, DD-RSH-CAM single point (8 atoms, 80 k-points): 74 s on 16 vCPUs (AMD EPYC).", "Our DFT code, DD-RSH-CAM's screened stand-in single point with band energies (8 atoms, 80 k-points, bands at 2 k-points): 99 s on 16 vCPUs (Intel Xeon).", "Our DFT code, r²SCAN single point (8 atoms, 60 k-points): 6 s on 4 vCPUs (AMD EPYC 9R45).", "Our DFT code, HSE06 single point with band energies (8 atoms, 80 k-points, bands at 2 k-points): 82 s on 16 vCPUs (Intel Xeon).", "Our DFT code, r²SCAN single point with band energies (8 atoms, 5×5×5 k-mesh, bands at 4 k-points): 12 s on 4 vCPUs (Intel Xeon).", "Our DFT code, r²SCAN DFPT Γ-point phonons, permittivity and Born charges with their ground state (8 atoms, 245 k-points, further k-points of its own for the field's response): 90 s on 16 vCPUs (AMD EPYC).", "pydefect, finite-size charge corrections, 15 runs: 2 to 3 s each on 4 vCPUs, summing to 34 s.", "Its runs, timed or not, include those on the perfect crystal, and the semilocal search for the defect's structures."]}}